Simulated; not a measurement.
{"formula": "CaPdPt2Si2", "space_group": "P-3m1", "property": "Bader charges", "method": {"name": "r²SCAN, with Bader's analysis of the density", "program": "our DFT code", "known_error": "In our tests on over 100 crystals, our DFT code's and VASP's mean charges of an element differed by 0.01 e in the median, and by about 0.3 e at most, in perchlorates, where our DFT code's match a calculation with all the electrons."}, "notes": ["A Bader charge is not an oxidation state: in a salt it's usually smaller, and in an alloy it also counts how the atoms share the space.", "Our own script averages the atoms' charges, and gives any maximum of the density on a bond between two like atoms of a non-metal or metalloid to those atoms.", "Electrons between the atoms, as in an electride, count as an atom's unless the density has a maximum there.", "The values leave out spin–orbit coupling."], "structure": {"cell": {"a": 4.161, "c": 6.968}, "sites": [["Ca", "1a", 0, 0, 0], ["Pd", "1b", 0, 0, 0.5], ["Pt", "2d", "1/3", "2/3", 0.3047], ["Si", "2d", "1/3", "2/3", 0.6841]], "relaxed_in": "r²SCAN", "starting_structure": "a calculated one from the Alexandria database"}, "values": {"mean_charges_e": {"Ca": 1.47, "Pd": -0.15, "Pt": -1.63, "Si": 0.97}, "mean_basin_volumes_Å3": {"Ca": 13.6, "Pd": 15.0, "Pt": 25.2, "Si": 12.8}}, "ground_state": {"method": "r²SCAN", "program": "our DFT code", "energy_above_hull_meV_per_atom": 39, "magnetic_order": "none"}, "run_times": {"this_property": ["Our DFT code, r²SCAN single point with Bader charges (6 atoms, 972 k-points): 19 s on 4 vCPUs (AMD EPYC)."]}}